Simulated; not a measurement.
{"formula": "Ag3SnP7", "space_group": "P2_1/m", "property": "lattice thermal conductivity", "of": {"temperature_K": 300}, "method": {"name": "the phonons' Boltzmann equation with three-phonon, four-phonon and isotope scattering, and wave-like tunnelling between branches, on forces from r²SCAN", "program": "The DFT code, phono3py 4.13 and FourPhonon 1.3, with our own scripts for the force constants", "known_error": "In our test of r²SCAN near 300 K on 44 crystals that are bonded in three dimensions, it lay typically 13% above single crystals' measured values and 50% above polycrystals', and one in ten was off by a factor of 2."}, "notes": ["The conductivity is a mean over directions, for the perfect lattice as it is at 0 K, whether or not that survives to this temperature.", "The force constants were fitted to the forces in 70 randomly displaced supercells, with Born charges found by perturbation theory with r²SCAN.", "The strongest bonds set the cubic forces' share, which says little of a loosely held atom.", "The carriers' medians are weighted by the heat that each mode carries, and that of the free path needn't be the product of the other two. These medians follow whichever modes still carry the heat, so more scattering can raise them.", "Branches are counted from the lowest at each wavevector.", "The phonons' mesh has 315 wavevectors, and a listed mode's share of the heat is that of all its equivalent wavevectors together. The modes nearest Γ also stand for the longer waves that the mesh misses, so their shares, and those of the lowest frequencies, depend on the mesh.", "Tunnelling between branches is in the conductivity, and is left out of the shares of the heat and of the medians.", "An element's sites are numbered in the order in which the structure lists them.", "Wavevectors q are in the reciprocal axes of the conventional cell.", "The values leave out spin–orbit coupling."], "values": {"conductivity_W_per_m_K": 2.9, "conductivity_by_axis_W_per_m_K": {"a": 3.0, "b": 2.7, "c": 2.8}, "principal_conductivities_W_per_m_K": [2.7, 2.8, 3.2], "isotopically_pure_conductivity_W_per_m_K": 2.9, "conductivity_in_100_nm_grains_W_per_m_K": 1.6, "conductivity_by_axis_within_one_100_nm_grain_W_per_m_K": {"a": 1.6, "b": 1.7, "c": 1.6}, "frequency_below_which_heat_is_carried_in_100_nm_grains_cm-1": {"50%": 42, "90%": 140}, "percent_of_heat_by_the_lowest_three_branches_in_100_nm_grains": 67, "lattice_thermal_diffusivity_mm2_per_s": 1.6, "isochoric_heat_capacity_MJ_per_m3_K": 1.81, "heat_carriers": {"median_free_path_nm": 82, "median_speed_km_per_s": 2.4, "median_lifetime_ps": 28, "percent_of_heat_capacity_that_carries_half_the_heat": 0.35}, "frequency_below_which_heat_is_carried_cm-1": {"50%": 34, "90%": 88}, "percent_of_heat_by_frequency_cm-1": {"0 to 20": 16, "20 to 40": 46, "40 to 60": 23, "60 to 80": 4, "80 to 100": 4, "100 to 120": 2, "120 to 140": 1, "140 to 160": 1, "over 160": 4}, "percent_of_heat_by_branch": {"1": 41, "2": 23, "3": 17, "4": 2, "5": 1, "6": 1, "7 to 66": 15}, "modes_that_carry_the_most_heat": [{"branch": 1, "at": "q = (1/9, 0, 0)", "equivalent_wavevectors": 2, "frequency_cm-1": 15, "speed_km_per_s": 2.7, "lifetime_ps": 180, "percent_of_heat": 4.7}, {"branch": 1, "at": "q = (0, 0, 1/7)", "equivalent_wavevectors": 2, "frequency_cm-1": 17, "speed_km_per_s": 2.3, "lifetime_ps": 150, "percent_of_heat": 3.5}, {"branch": 3, "at": "q = (1/9, 0, 0)", "equivalent_wavevectors": 2, "frequency_cm-1": 32, "speed_km_per_s": 5.0, "lifetime_ps": 38, "percent_of_heat": 3.4}, {"branch": 1, "at": "q = (0, 1/5, 1/7)", "equivalent_wavevectors": 4, "frequency_cm-1": 23, "speed_km_per_s": 2.9, "lifetime_ps": 56, "percent_of_heat": 3.3}, {"branch": 1, "at": "q = (1/9, 1/5, 0)", "equivalent_wavevectors": 4, "frequency_cm-1": 21, "speed_km_per_s": 3.0, "lifetime_ps": 57, "percent_of_heat": 3.3}, {"branch": 1, "at": "q = (1/9, 1/5, −1/7)", "equivalent_wavevectors": 4, "frequency_cm-1": 23, "speed_km_per_s": 2.4, "lifetime_ps": 76, "percent_of_heat": 3.1}, {"branch": 3, "at": "q = (0, 1/5, 0)", "equivalent_wavevectors": 2, "frequency_cm-1": 29, "speed_km_per_s": 4.5, "lifetime_ps": 36, "percent_of_heat": 2.6}, {"branch": 3, "at": "q = (0, 0, 1/7)", "equivalent_wavevectors": 2, "frequency_cm-1": 41, "speed_km_per_s": 4.9, "lifetime_ps": 23, "percent_of_heat": 2.5}], "heat_capacity_weighted_anharmonic_linewidth_percent_of_frequency": 1.6, "cubic_forces_at_classical_thermal_displacements_percent_of_harmonic": 18, "four_phonon_percent_of_heat_carrying_phonons_scattering": 10, "tunnelling_percent_of_conductivity": 4}, "measured": ["Measured: thermal conductivity 1.5 W/(m K) (polycrystal, 295 K, less the electrons' part, lattice part of the measured thermal conductivity)."], "structure": {"cell": {"a": 6.387, "b": 11.139, "c": 6.539, "beta": 108.28}, "sites": [["Ag", "2e", 0.0745, 0.25, 0.3252], ["Ag", "4f", 0.3084, 0.6033, 0.684], ["Sn", "2e", 0.6922, 0.25, 0.9569], ["P", "2e", 0.2695, 0.25, 0.7257], ["P", "4f", 0.1664, 0.081, 0.8412], ["P", "4f", 0.1958, 0.5901, 0.2833], ["P", "4f", 0.2788, 0.0888, 0.195]], "relaxed_in": "r²SCAN", "starting_structure": "a measured one from the Crystallography Open Database"}, "ground_state": {"method": "r²SCAN", "program": "dft", "energy_above_hull_meV_per_atom": 0, "magnetic_order": "none"}, "notes_on_the_results": {"notes": ["The direction of the lowest principal value lies along b.", "The conductivity would be 15% higher without four-phonon scattering, and unchanged in the relaxation-time approximation.", "Our own correction for the longest sound waves, which phono3py's mesh samples poorly, gives 19% of the conductivity.", "The grains' walls are taken to scatter every phonon. The conductivity in grains includes 0.11 W/(m K) of tunnelling, which was calculated again with the walls' scattering added to the modes' widths. The values by axis within one grain include tunnelling.", "Tunnelling isn't calculated again for the mean values without four-phonon scattering and with one isotope of each element, but is held at 0.11 W/(m K).", "By the fitted force constants, the lowest optical mode at Γ is 55 cm⁻¹, with 72% of its kinetic energy on Ag (41% on Ag1 and 31% on Ag2) and 19% on Sn; and the lowest mode of the waves that double the cell, at q = (0, 1/2, 0), is 33 cm⁻¹, with 52% of its kinetic energy on Ag (32% on Ag2 and 20% on Ag1), 29% on P and 19% on Sn. Under 40 cm⁻¹ the fit can be off by tens of cm⁻¹, and can hide a weak instability. A mode can be low because its atoms are heavy, so these shares needn't show which atom is held most loosely.", "A separate calculation of its harmonic spectrum, by frozen waves, found no imaginary mode at its own wavevectors.", "The remaining notes are on the crystal's structure and ground state.", "At its size, the gap in r²SCAN is typically 20 to 40% too narrow, by our tests, and can be under half the real one."]}, "run_times": {"this_property": ["Drawing of randomly displaced supercells: 2 s on 4 vCPUs (AMD EPYC).", "r²SCAN single point, 74 runs: from 13 s (66 atoms, 6 k-points) to 53 s (110 atoms, 8 k-points) on 16 vCPUs, summing to 28 min.", "r²SCAN DFPT permittivity and Born charges with their ground state (22 atoms, 48 k-points, 144-point k-mesh for the density and further k-points of its own for the field's response): 5.4 min on 16 vCPUs (AMD EPYC).", "phono3py and FourPhonon, phonon Boltzmann transport with three-phonon scattering and randomly sampled four-phonon processes, after a fit of force constants to given forces (22 atoms, 315 three-phonon q-points): 8.2 min on 16 vCPUs (AMD EPYC).", "Together these used 11 vCPU-hours."]}}